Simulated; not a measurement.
{"film": "amorphous In–Zn oxide (In:Zn = 2:1)", "defect": "an oxygen vacancy", "method": "Plane-wave PAW DFT in VASP 6.6.1, with the potentials In_d, Ga_d_GW, Zn, O and H, at 450 eV, in a periodic amorphous cell of about 72 metal atoms, made self-consistent at the one k-point (¼, ¼, ¼). Each run begins with a rough one in PBEsol, which in a charged cell gives a BRMIX warning, as it starts from neutral atoms. Every run is a single point at a structure that r²SCAN relaxed in our DFT code, in a cell that a learned potential had quenched. A defect's structure is a minimum from a search about one site. It needn't be the lowest there, nor its charge the stable one. The cell has one defect for about 100 O, and a uniform background cancels any charge. Its O are matched to the perfect film's by the least movement, which also names any vacant site, and a distance from the defect is from the nearest of that site and its H. r²SCAN and LAK are meta-GGAs, and HSE06 is a screened hybrid. A shift is a core electron's binding energy, as XPS sees it, less its element's mean in the perfect cell. An initial-state shift has no hole, and is that of the depth of r²SCAN's 1s level, for the metals too. A shift with the hole comes from the cost in total energy of taking an electron from one atom's O 1s, In 3d, Ga 2p or Zn 2p shell and out of the cell, while the valence electrons relax, without spin, and the atoms and the other core electrons are held. That cost less the 1s level's depth is set against its mean over eight O, or two atoms of that metal, drawn at random from the perfect cell, and the difference is added to the initial-state shift. A defect's cell is aligned with the perfect one on the levels of the half of the atoms that lie furthest from the defect. The atoms described are any hydroxyl's O, the nearest metal to any H on metal and, where electrons are trapped, the nearby metal or pair of metals whose spheres gain most s electrons in r²SCAN. Beside an H, those must also match the metals that hold the electrons in our DFT code. If that leaves no O or no metal, the most changed one is added, which is that within 4 Å whose 1s level the defect moves most, up or down. In, Ga and Zn count as bonded to O within 2.65, 2.35 and 2.5 Å, and to H within 2.45, 2.2 and 2.25, and H to O within 1.3.", "film's_making": "The film is modelled by 8 cubic, periodic and stoichiometric cells of 168 atoms, with no surface and no hydrogen of their own. A learned potential cooled each from a melt, at 30 K/ps from 1,900 to 700 K, at no pressure. Most compositions were cooled more slowly, but those like this one then tend to crystallise. r²SCAN relaxed the cells to zero pressure, though a cube keeps a shear stress of about 1 GPa, and aged them: it put a vacancy (neutral, and +2) or a proton at each O, or a hydride beside each metal atom, relaxed, undid that and relaxed again, and kept any form that was over 0.04 eV lower with no O–O or metal–metal bond. A wider search can still find lower ones. A sputtered or ALD film isn't made so, and its structure may differ.", "known_errors": "An initial-state shift can have the wrong sign beside a defect: in our first 450 or so defects, r²SCAN's hole added 0.4 to 1.0 eV at a hydroxyl, and took 0.3 to 1.0 eV from a metal with trapped electrons, 0.2 ± 0.1 from a hydride's metal and 0.1 ± 0.2 from an O beside a vacancy. Beside a charged defect that was alone, with no free carriers, the shifts would be roughly 0.2 eV higher for each positive charge and lower for each negative one, which can be 100% of them, and that isn't added. The few drawn atoms leave the zero of the shifts with a hole unsure by about 0.04 eV, or 8% of a shift of 0.5 eV. In five defects' cells, a cutoff of 600 eV or four k-points moved r²SCAN's shifts by at most 0.01 eV, or 2% of their mean size. Between gases, such shifts were within about 5% of those of PySCF with all electrons, though each metal had only two or three gases. No larger cell was tried, and no second code has repeated a film.", "lab_check": "Against hydroxyls' measured O 1s shifts in eight crystalline hydroxides and oxyhydroxides, r²SCAN's were 14% (0.16 eV) off on average, mostly too small, which passes our bar of 25%. LAK's and HSE06's were 12% off. In amorphous InGaZnO₄, ZnGa₂O₄ and ZnAl₂O₄, seven separations of O 1s from a metal's line, less the same in that metal's own oxide, were 92% (0.23 eV) off in r²SCAN, which misses that bar, though the sources themselves scatter by 0.1 to 0.3 eV. The shifts of metal–metal bonds in GaSe and InSe had the right sign and were 33% too small, but are too few for a test. No shift at a vacancy or a hydride was checked.", "series": "XPS shifts: oxygen vacancies in amorphous In–Zn oxide (In:Zn = 2:1)", "cell": {"name": "cell 4, site 144", "atoms_with_no_defect": "In48 Zn24 O96", "side_Å": 13.02, "film's_density_g/cm³": 6.48}, "charge": "+2", "metals_about_the_vacant_site_in_the_perfect_film": "InZn3", "atoms_within_4_Å_of_the_defect_or_described_below,_by_their_numbers_in_this_cell,_xyz_in_Å": "the vacant site: 0.00 0.00 0.00; O 147: 1.57 -0.30 0.16; Zn 58: 0.75 -0.40 -1.64; Zn 48: 1.09 1.56 0.70; In 32: 1.02 -1.80 1.67; Zn 57: -1.85 -1.45 -1.30; O 84: 0.09 2.73 -0.52; O 97: -0.23 -2.24 -1.68; O 98: -0.29 0.90 -2.69; O 120: -0.99 -1.30 2.43; O 152: 0.00 2.26 2.31; O 78: -2.86 1.55 -0.08; In 42: -1.66 2.23 -1.71; In 29: -0.52 0.56 3.36; O 145: -3.04 -1.65 0.13; O 162: 1.46 -0.42 3.22; O 86: 0.98 -3.56 0.58; O 90: 1.97 -0.97 -3.03; Zn 69: 3.72 -0.51 -0.01; O 128: -2.89 -0.26 -2.39; In 5: -3.14 -0.71 1.98; O 81: 2.70 1.98 1.87", "about_this_form": ["A wider search in r²SCAN has since found a lower form at this site and charge."], "atoms": [{"line": "O 1s of atom 147", "is": "the most changed O within 4 Å", "neighbours_(and_how_many_O_each_metal_has)": "Zn at 1.98 Å (4 O), Zn at 2.00 Å (4 O), Zn at 2.16 Å (4 O), In at 2.20 Å (5 O)", "from_the_defect_Å": 1.61, "in_the_perfect_film": "Zn at 1.94 Å (4 O), In at 2.15 Å (6 O), Zn at 2.21 Å (5 O), In at 2.23 Å (5 O)", "moved_from_there_Å": 1.47, "initial-state_shift_in_r²SCAN_eV": 0.81, "of_which_the_change_from_the_perfect_film_eV": 0.81, "shift_with_the_hole_eV": {"r²SCAN": 0.74, "LAK": 0.75, "HSE06": 0.75}}, {"line": "Zn 2p of atom 57", "is": "the most changed metal within 4 Å", "neighbours": "O at 1.84, 1.88 and 1.92 Å; nearest metal Zn at 2.71 Å", "from_the_defect_Å": 2.68, "in_the_perfect_film": "O at 1.93, 1.95, 2.00 and 2.03 Å; nearest metal Zn at 2.66 Å", "moved_from_there_Å": 0.64, "initial-state_shift_in_r²SCAN_eV": 0.74, "of_which_the_change_from_the_perfect_film_eV": 0.66, "shift_with_the_hole_eV": {"r²SCAN": 0.46, "LAK": 0.42, "HSE06": 0.48}}], "other_atoms_within_4_Å": {"columns": "the atom (and its neighbours), its distance from the defect in Å, its initial-state shift in r²SCAN, and the change in that from the perfect film, in eV", "rows": ["Zn 58 (4 O, was 5 O) 1.85 0.44 0.14", "Zn 48 (4 O) 2.02 0.42 0.08", "In 32 (5 O) 2.66 0.58 0.41", "O 84 (In2Zn, was In3Zn) 2.78 -0.30 -0.09", "O 97 (InZn3, was In2Zn3) 2.81 0.50 0.61", "O 98 (In2Zn2) 2.86 0.44 0.21", "O 120 (In4) 2.93 0.50 0.42", "O 152 (In3Zn) 3.23 -0.04 0.09", "O 78 (In3) 3.25 -0.69 0.10", "In 42 (5 O) 3.26 -0.10 0.00", "In 29 (5 O) 3.45 0.16 -0.02", "O 145 (In3Zn) 3.46 0.14 0.20", "O 162 (In3) 3.56 0.14 0.38", "O 86 (In2Zn) 3.74 0.12 0.28", "O 90 (InZn3) 3.74 0.20 0.24", "Zn 69 (4 O) 3.75 0.34 0.48", "O 128 (InZn3) 3.76 -0.19 0.24", "In 5 (5 O) 3.78 0.32 0.22", "O 81 (In2Zn2) 3.83 0.36 0.07"]}, "initial-state_shifts_in_r²SCAN_of_the_cell's_95_O": {"mean_change_from_the_perfect_film_of_the_13_within_4_Å_eV": 0.27, "greatest_eV": {"here": 0.81, "at_the_same_sites_in_the_perfect_film": 0.6}, "number_over_+0.8_eV": {"here": 1, "at_the_same_sites_in_the_perfect_film": 0}}, "rough_addition_to_the_shifts_beside_the_defect_if_it_were_alone,_with_no_background_or_free_carriers,_as_a_point_charge_in_the_film's_calculated_static_permittivity_eV": 0.36, "mean_seconds_for_one_hole_on_16_vCPUs,_with_the_last_two_starting_from_r²SCAN's_orbitals": {"the start in PBEsol": 220, "r²SCAN": 406, "LAK": 478, "HSE06": 2468}, "run_times": ["r²SCAN ground state, with core levels and field gradients, in VASP, 2 runs (167 to 168 atoms): 661 to 707 s each on 16 vCPUs (AMD EPYC, Intel Xeon).", "single points with a core hole in r²SCAN, then LAK, then HSE06, in VASP, 2 runs (167 atoms): 3,478 to 3,670 s each on 16 vCPUs (AMD EPYC).", "LAK ground state, with core levels and field gradients, in VASP (167 atoms): 498 s on 16 vCPUs (Intel Xeon).", "HSE06 ground state, with core levels and field gradients, in VASP (167 atoms): 3,486 s on 16 vCPUs (Intel Xeon)."]}